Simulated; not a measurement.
{"formula": "CaZnP2O7", "space_group": "P2_1/c", "property": "refractive index and optical absorption", "method": {"name": "r²SCAN by independent particles, moved to HSE06's gap, without excitons, local fields, phonons or spin–orbit coupling", "program": "dft", "known_error": "In our tests on 54 crystals with direct gaps over 1.2 eV, it missed the refractive index measured below the gap by 3% on average, while Abbe numbers were about a quarter too high, and absorption near the edge was often only half the measured."}, "notes": ["The onsets share the error of HSE06's gap. In our tests on 19 crystals other than halides to which it gave over 6 eV, HSE06 missed the measured gap, mostly an edge of absorption, by 0.65 eV on average, and was usually too narrow.", "The remaining notes are on the crystal's structure and ground state.", "The gap in r²SCAN is typically 20 to 30% too narrow, by our tests."], "structure": {"cell": {"a": 5.189, "b": 8.06, "c": 13.542, "beta": 111.46}, "sites": [["Ca", "4e", 0.0163, 0.1824, 0.2261], ["Zn", "4e", 0.2752, 0.6445, 0.6022], ["P", "4e", 0.3329, 0.208, 0.0222], ["P", "4e", 0.4264, 0.0238, 0.6698], ["O", "4e", 0.1138, 0.1942, 0.9112], ["O", "4e", 0.1979, 0.0417, 0.7136], ["O", "4e", 0.2518, 0.106, 0.102], ["O", "4e", 0.3105, 0.6174, 0.7657], ["O", "4e", 0.3155, 0.1009, 0.5524], ["O", "4e", 0.3707, 0.6705, 0.468], ["O", "4e", 0.4971, 0.1544, 0.3425]], "relaxed_in": "r²SCAN", "starting_structure": "a guess, made by putting other elements into another crystal's structure, and relaxing or resizing it with learned potentials"}, "values": {"refractive_index_at_long_wavelengths": 1.65, "electronic_permittivity": 2.71, "refractive_index_at_589_nm": 1.66, "refractive_index_at_589_nm_by_polarisation": {"nearly perpendicular to the ab plane": 1.65, "along b": 1.65, "at 7° from a": 1.67}, "birefringence_at_long_wavelengths": 0.018, "birefringence_at_589_nm": 0.019, "abbe_number": 77, "onset_of_direct_absorption_at_1_per_μm_eV": 7.54, "onset_above_band_gap_eV": 0.87, "onset_of_direct_absorption_at_10_per_μm_eV": 8.32, "direct_absorption_at_589_nm_per_μm": 0, "efficiency_of_an_ideal_solar_cell_0.5_μm_thick_by_direct_absorption_percent": 0.0}, "ground_state": {"method": "r²SCAN", "program": "dft", "energy_above_hull_meV_per_atom": 0, "magnetic_order": "none"}, "notes_on_the_results": {"notes": ["Every transition is moved up by 1.28 eV, which makes the least direct gap 6.67 eV, as in HSE06. That is also its band gap.", "The transition across r²SCAN's least direct gap, at Γ, is forbidden or nearly so: its Kane energy 2|p|²/m is under 0.01 eV. The first transition at that point whose mean Kane energy is 1 eV or more lies 1.24 eV higher.", "Direct absorption that is under 1 per μm, but can still matter in a thick piece, begins at the least direct gap of 6.67 eV.", "Some polarisation reaches 1 per μm at 7.34 eV, and at 7.71 eV all of them do, a spread of 0.37 eV. The first polarisation lies at 14° from a and the last along b, 90° apart.", "Up to 14 eV, the mean ε₂, smoothed by 0.1 eV, has a peak of 3.4 at 12.6 eV."]}, "run_times": {"this_property": ["HSE06 single point with band energies (44 atoms, 18 k-points, bands at 6 k-points): 34 s on 16 vCPUs (AMD EPYC).", "r²SCAN single point with independent-particle optics (44 atoms, 36 k-points, 18-point k-mesh for the optics, 287 bands, k·p interpolation between the k-points): 49 s on 16 vCPUs (AMD EPYC).", "r²SCAN single point with independent-particle optics (44 atoms, 36 k-points, 1 k-point for the optics, 97 empty bands): 24 s on 16 vCPUs (AMD EPYC).", "Together these used 29 vCPU-minutes."]}}